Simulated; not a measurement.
{"formula": "CsNa2Ge17", "space_group": "Fd-3m", "property": "relaxed structure and formation energy", "method": {"name": "r²SCAN", "program": "dft", "known_error": "On alloys and other crystals with few anions or none in our tests, it missed measured formation enthalpies by 0.05 eV per atom and volumes by 1.5% on average. Its competing phases and elements may have used any of our builds. Put on one zero, their energies agreed within 0.13 meV per atom in nine of ten, but about one magnetic run in fifty ended in another state."}, "notes": ["A learned potential took the relaxation's first steps, and DFT finished it. No distortion of lower symmetry was looked for, except any that an order of spins or orbitals brings, so the crystal may be unstable against one.", "The hull is built from a list of measured and predicted phases of these elements, in the same method. Most of those were relaxed by a learned potential and then loosely by DFT, which in a few left the potential's cell as it was.", "The states at the Fermi level are averaged over about 0.1 eV.", "A label such as Ge1 counts that element's sites, in the structure's order.", "The formation energy is relative to bcc Cs, bcc Na and diamond Ge.", "Our list of phases has no other structure of this formula, so none was compared."], "structure": {"origin_choice": 2, "cell": {"a": 15.565}, "sites": [["Cs", "8a", 0.125, 0.125, 0.125], ["Na", "16d", 0.5, 0.5, 0.5], ["Ge", "8b", 0.375, 0.375, 0.375], ["Ge", "32e", 0.2826, 0.2826, 0.2826], ["Ge", "96g", 0.0678, 0.0678, 0.8699]], "relaxed_in": "r²SCAN", "before_relaxation": {"source": "a measured one from the Crystallography Open Database", "space_group": "Fd-3m", "origin_choice": 2, "cell": {"a": 15.481}, "sites": [["Cs", "8a", 0.125, 0.125, 0.125], ["Na", "16d", 0.5, 0.5, 0.5], ["Ge", "8b", 0.375, 0.375, 0.375], ["Ge", "32e", 0.2823, 0.2823, 0.2823], ["Ge", "96g", 0.0678, 0.0678, 0.8704]]}}, "values": {"formation_energy_eV_per_atom": -0.075, "energy_above_hull_meV_per_atom": 3, "cohesive_energy_eV_per_atom": 3.51, "band_gap_eV": 0.0, "states_at_fermi_level_per_eV_per_atom": 0.31, "unenhanced_sommerfeld_coefficient_mJ_per_K2_per_mol_of_atoms": 0.72, "density_g_per_cm3": 4.98, "volume_Å3_per_atom": 23.57, "magnetic_order": "none", "dimensions_of_bonding": 3, "is_polar": false, "nearest_neighbours_Å": {"Ge–Ge": 2.49, "Na–Ge": 3.37, "Cs–Ge": 4.16}, "neighbours": {"Cs": "28 Ge (12 at 4.16, 12 at 4.24 and 4 at 4.25 Å)", "Na": "20 Ge (2 at 3.37, 6 at 3.46 and 12 at 3.56 Å)", "Ge1": "4 Ge at 2.49 Å and 4 Na at 3.37 Å", "Ge2": "4 Ge (1 at 2.49 and 3 at 2.50 Å), 3 Na at 3.46 Å and 1 Cs at 4.25 Å [12 more Ge at 3.99 to 4.07 Å]", "Ge3": "4 Ge (1 at 2.50 and 3 at 2.52 Å), 2 Na at 3.56 Å and 2 Cs at 4.16 and 4.24 Å [10 more Ge at 3.99 to 4.13 Å]"}, "lowest_mixture_of_other_formulas": [{"formula": "Ge", "share_of_atoms": 0.637}, {"formula": "NaGe", "space_group": "P2_1/c", "share_of_atoms": 0.2, "formation_energy_eV_per_atom": -0.212, "structure_is_from": "the Materials Project"}, {"formula": "Cs4Ge9", "space_group": "I4mm", "share_of_atoms": 0.163, "formation_energy_eV_per_atom": -0.215, "structure_is_from": "our own calculations"}], "energy_above_that_mixture_meV_per_atom": 3}, "measured": ["Measured at an unlisted temperature: a = 15.481 Å (Journal of the American Chemical Society, 1999; COD 4116353). The relaxed volume is 1.6% larger. In the measured cell, the relaxed fractional coordinates put every atom within 0.01 Å of its measured place."], "notes_on_the_results": {"notes": ["The relaxed crystal is itself among the listed phases, one from the Materials Project, and the Materials Project or the COD lists a sample in its space group.", "No moments survive from a start with parallel spins.", "Its Fermi level lies about 1.4 eV above a gap of about 0.4 eV, with 6 electrons between them for every 40 atoms."]}, "run_times": {"relaxation_and_ground_state": ["The learned potential PET-MAD, first guess at the structure, which DFT may not use (40 atoms): 11 s on 4 vCPUs (AMD EPYC).", "r²SCAN single point (40 atoms, 2×2×2 k-mesh, spin-polarised): 33 s on 4 vCPUs (Intel Xeon).", "r²SCAN single point, 2 runs (40 atoms, 4×4×4 k-mesh, light settings): 7 s and 12 s (spin-polarised) on 16 vCPUs (AMD EPYC).", "r²SCAN relaxation, 2 runs (40 atoms): 15 s (4×4×4 k-mesh, 5 steps) and 17 s (5×5×5 k-mesh, 3 steps) on 16 vCPUs (AMD EPYC).", "r²SCAN single point with band energies (40 atoms, 4×4×4 k-mesh, bands at 20 k-points): 18 s on 16 vCPUs (AMD EPYC).", "Together these used 21 vCPU-minutes."]}}